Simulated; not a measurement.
{"formula": "Sc3P2", "space_group": "Pnma", "property": "relaxed structure and formation energy", "method": {"name": "r²SCAN", "program": "dft", "known_error": "On compounds other than oxides and halides in our tests, it missed measured formation enthalpies by 0.06 eV per atom and volumes by 1.6% on average. Its competing phases and elements may have used any of our builds. Put on one zero, their energies agreed within 0.13 meV per atom in nine of ten, but about one magnetic run in fifty ended in another state."}, "notes": ["A learned potential took the relaxation's first steps, and DFT finished it. No distortion of lower symmetry was looked for, except any that an order of spins or orbitals brings, so the crystal may be unstable against one.", "The hull is built from a list of measured and predicted phases of these elements, in the same method. Most of those were relaxed by a learned potential and then loosely by DFT, which in a few left the potential's cell as it was.", "In our tests the cohesive energies of 22 transition metals missed by 0.4 eV per atom on average, and a compound carries its elements' errors in proportion.", "The states at the Fermi level are averaged over about 0.1 eV.", "A label such as Sc1 counts that element's sites, in the structure's order.", "The formation energy is relative to hcp Sc (ferromagnetic in r²SCAN, unlike the real metal; the moments lower that metal by about 40 meV per Sc atom) and black P (measured enthalpies usually start from red P or else from white P, which lies higher)."], "caution": "Some of these results are doubtful; see the notes after them.", "values": {"formation_energy_eV_per_atom": -1.406, "energy_above_hull_meV_per_atom": 19, "cohesive_energy_eV_per_atom": 5.18, "band_gap_eV": 0.0, "states_at_fermi_level_per_eV_per_atom": 0.7, "unenhanced_sommerfeld_coefficient_mJ_per_K2_per_mol_of_atoms": 1.66, "density_g_per_cm3": 3.44, "volume_Å3_per_atom": 19.03, "magnetic_order": "ferromagnetic", "kind_of_order_is_decided_in_this_method": false, "net_moment_μB_per_formula_unit": 0.86, "dimensions_of_bonding": 3, "is_polar": false, "nearest_neighbours_Å": {"Sc–P": 2.61}, "neighbours": {"Sc1": "5 P (2 at 2.67 and 3 at 2.71 Å) and 8 Sc at 3.39 to 3.53 Å", "Sc2": "5 P (4 at 2.69 to 2.75 and 1 at 3.18 Å) and 7 Sc at 3.04 to 3.43 Å", "Sc3": "5 P (2 at 2.61, 1 at 2.69 and 2 at 2.75 Å) and 7 Sc at 3.04 to 3.53 Å", "P1": "8 Sc (3 at 2.71, 4 at 2.75 and 1 at 3.18 Å)", "P2": "7 Sc at 2.61 to 2.70 Å"}, "lowest_mixture_of_other_formulas": [{"formula": "Sc5P3", "space_group": "Pnma", "share_of_atoms": 0.8, "formation_energy_eV_per_atom": -1.327, "structure_is_by_analogy": true}, {"formula": "ScP", "space_group": "Fm-3m", "share_of_atoms": 0.2, "formation_energy_eV_per_atom": -1.693, "structure_is_from": "the Materials Project"}], "energy_above_that_mixture_meV_per_atom": -5}, "structure": {"cell": {"a": 10.166, "b": 3.724, "c": 10.05}, "sites": [["Sc", "4c", 0.0463, 0.25, 0.133], ["Sc", "4c", 0.2241, 0.25, 0.8006], ["Sc", "4c", 0.3743, 0.25, 0.0622], ["P", "4c", 0.3137, 0.25, 0.4979], ["P", "4c", 0.4886, 0.25, 0.8204]], "relaxed_in": "r²SCAN", "before_relaxation": {"source": "a calculated one from the Materials Project", "space_group": "Pnma", "cell": {"a": 10.176, "b": 3.729, "c": 10.076}, "sites": [["Sc", "4c", 0.0467, 0.25, 0.1332], ["Sc", "4c", 0.2241, 0.25, 0.8003], ["Sc", "4c", 0.3741, 0.25, 0.0624], ["P", "4c", 0.3138, 0.25, 0.4974], ["P", "4c", 0.4884, 0.25, 0.8205]]}}, "notes_on_the_results": {"notes": ["Through its 5 P, Sc1 shares edges with 11 Sc, and corners with 11 Sc (Sc–P–Sc 125 to 154°). Through its 5 P, Sc2 shares a face with 1 Sc, edges with 7 Sc, and corners with 16 Sc (Sc–P–Sc 85 to 154°). Through its 5 P, Sc3 shares a face with 1 Sc, edges with 8 Sc, and corners with 13 Sc (Sc–P–Sc 122 to 153°).", "The crystal lies 19 meV per atom above another structure of this formula, one from the Materials Project in space group Pnma too but with its atoms arranged differently. That structure has a formation energy of −1.425 eV per atom and 18.9 Å³ per atom, and is listed with 20 atoms in its primitive cell. On its own mesh of k-points, that structure's gap is zero in r²SCAN.", "The magnetic order is undecided, since the lowest states are too close to rank with confidence. DFT often gives a metal weak moments that the real one lacks, so this one's may not be real."]}, "run_times": {"relaxation_and_ground_state": ["The learned potential PET-MAD, first guess at the structure, which DFT may not use (20 atoms): 9 s on 4 vCPUs (AMD EPYC).", "r²SCAN single point, 2 runs (20 atoms): 16 s (90 k-points, light settings) and 20 s (24 k-points, spin-polarised) on 4 vCPUs (AMD EPYC).", "r²SCAN single point, 52 runs (spin-polarised): from 14 s to 53 s (both of those: 20 atoms, 90 k-points, light settings) on 16 vCPUs (AMD EPYC), summing to 25 min.", "r²SCAN relaxation, 7 runs (spin-polarised): from 42 s (20 atoms, 96 k-points, 6 steps) to 98 s (40 atoms, 54 k-points, 5 steps) on 16 vCPUs (AMD EPYC), summing to 8.7 min.", "r²SCAN single point, 3 runs (20 atoms, 90 k-points, spin-polarised, light settings): 54 s to 2.0 min each on 16 vCPUs (AMD EPYC), summing to 4.5 min.", "r²SCAN single point with band energies (20 atoms, 240 k-points, bands at 138 k-points, spin-polarised): 73 s on 16 vCPUs (AMD EPYC).", "Together these used 11 vCPU-hours."]}}